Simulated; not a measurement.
{"material": "amorphous Ti₆₃Bi₁₅Si₁₃Nb₉ oxide", "family": "optical oxide films and glasses", "design": {"base": "Ti", "second": "Si", "second_percent": 13, "third": "Nb", "third_percent": 9, "fourth": "Bi", "fourth_percent": 15}, "nominal_atomic_percent": {"Bi": 5.05, "Nb": 3.03, "O": 66.33, "Si": 4.38, "Ti": 21.21}, "method": "One cell of this glass, which learned potentials quenched from the melt and DFT then relaxed. One cell's values scatter about the glass's. Springs kept the hot anions from pairing. So fast a quench leaves more disorder than a real glass has, and the composition may really crystallise or unmix. VASP then calculated the cells in r²SCAN+rVV10 at one k-point, without spin. A cell counts as relaxed if no force is over 0.15 eV/Å. A learned potential proposes how the ions follow a strain or a field, and directions in which it slides are pinned. That can leave one cell's modulus a fifth too high. The moduli are Voigt's averages, an upper bound. Neighbours are counted within 1.32 times the cation's usual distance to its three nearest anions, and their means are over the cations. The mean bond length averages each kind of bond's median. The formation energy is from the elements' crystals and molecules, whose runs had their own cutoff and k-meshes, with no correction. The electrons' responses are plain r²SCAN's. The spectrum is of independent electrons on a finer mesh, with the empty bands raised by HSE06's shift. Tauc's line is fitted where α is 30,000 to 200,000 per cm, and no gap is given where it ends well below the cells' lowest transitions. The index is at 633 nm, from ε∞ in a finite field, with that spectrum's dispersion.", "check_against_measurements": {"summary": "Against measurements on dense films and bulk glasses of oxides and oxynitrides, this method's mean error, and its root-mean-square error in a change, were: density 1% low and 5% (45 cases); Young's modulus 18% low and 21% (29 cases); index 1% high and 3% (34 cases); dielectric constant κ 3% low and 37% (76 cases); Tauc gap 13% low and 23% (31 cases, and 1 with no value). Over amorphous materials of all sorts, they were 1% high and 2% for 50 bond lengths, and 1% high and 13% for 53 coordination numbers. No formation energy or thermal conductivity was compared.", "properties": {"density": {"bar": "met", "least_change_taken_as_resolved": "12%"}, "Young's modulus": {"bar": "missed, with an error in a change of 21% (23% among films), against a bar of 11% and 64% for predicting no change", "least_change_taken_as_resolved": "26%"}, "refractive index": {"bar": "missed, with an error in a change of 4.1% among films, against a bar of 3.5% and 19% for predicting no change", "least_change_taken_as_resolved": "7%"}, "dielectric constant κ": {"bar": "missed, with an error in a change of 37% (45% among films), against a bar of 15% and 90% for predicting no change", "least_change_taken_as_resolved": "57%"}, "Tauc gap": {"bar": "missed, with an error in a change of 23%, against a bar of 9% and 39% for predicting no change", "least_change_taken_as_resolved": "26%"}, "mean bond length": {"bar": "missed, with an error in a change of 2.7% among films, against a bar of 2% and 22% for predicting no change", "least_change_taken_as_resolved": "4%"}, "mean coordination number": {"bar": "missed, with an error in a change of 13% (15% among films), against a bar of 10% and 69% for predicting no change", "least_change_taken_as_resolved": "17%"}}}, "atoms_in_the_cell": {"Bi": 5, "Nb": 3, "O": 67, "Si": 5, "Ti": 21}, "density_g_per_cm3": 4.731, "youngs_modulus_gpa": 104.13, "mean_coordination": 5.441, "mean_bond_length_angstrom": 1.967, "formation_energy_ev_per_atom": -2.961, "bulk_modulus_gpa": 87.718, "shear_modulus_gpa": 39.984, "failures": [], "structure_from_the_learned_potential": {"cubic_cell_side_angstrom": 10.759, "positions_angstrom": {"Bi": [[10.581, 6.047, 8.283], [4.958, 9.627, 6.778], [0.002, 2.26, 7.684], [3.342, 4.997, 8.892], [7.099, 8.593, 3.534]], "Nb": [[0.289, 8.986, 3.094], [7.881, 0.575, 5.698], [9.187, 5.595, 4.512]], "O": [[7.736, 6.472, 5.375], [3.269, 2.823, 0.199], [2.772, 6.15, 4.47], [10.667, 2.702, 3.223], [8.621, 6.084, 2.812], [7.627, 2.598, 8.758], [9.356, 1.195, 6.647], [6.558, 7.937, 6.964], [6.398, 6.538, 0.93], [2.439, 3.656, 3.31], [4.574, 5.306, 10.634], [10.661, 10.482, 1.831], [0.664, 8.157, 9.298], [8.213, 6.391, 8.27], [0.243, 9.935, 4.726], [4.151, 3.511, 5.436], [9.376, 3.666, 10.174], [4.663, 8.701, 0.202], [4.083, 6.666, 2.469], [6.524, 4.528, 6.954], [3.838, 8.813, 8.421], [9.111, 8.695, 2.321], [4.185, 1.425, 3.718], [0.353, 4.777, 4.695], [6.769, 2.05, 5.915], [7.758, 3.804, 1.517], [6.084, 2.819, 0.057], [4.673, 1.073, 1.306], [5.484, 5.526, 4.546], [1.494, 2.415, 5.396], [9.038, 1.579, 1.394], [7.548, 0.545, 10.455], [1.743, 8.185, 5.953], [7.001, 10.58, 7.53], [6.892, 8.501, 9.605], [7.076, 10.158, 2.011], [6.639, 1.923, 2.949], [4.812, 4.001, 2.262], [4.578, 3.094, 8.499], [4.765, 9.298, 2.974], [4.395, 0.283, 9.536], [10.063, 6.764, 6.106], [10.74, 7.152, 3.632], [10.309, 0.796, 9.227], [4.715, 7.888, 5.262], [0.635, 7.927, 1.18], [1.605, 5.604, 7.054], [8.505, 3.9, 4.355], [8.722, 0.994, 4.058], [2.307, 9.611, 10.523], [4.489, 6.068, 7.411], [0.942, 4.591, 9.566], [9.551, 4.152, 7.45], [0.905, 10.332, 7.315], [7.015, 4.967, 9.875], [4.354, 1.315, 6.646], [0.027, 5.075, 1.282], [6.349, 10.453, 4.584], [9.159, 9.101, 7.935], [2.13, 8.839, 3.149], [2.689, 6.959, 10.577], [0.708, 2.607, 0.461], [9.281, 9.553, 10.39], [2.059, 1.242, 2.282], [2.723, 10.547, 5.425], [8.407, 9.191, 5.366], [9.126, 6.775, 0.053]], "Si": [[1.589, 8.136, 10.634], [1.394, 9.758, 5.891], [1.052, 3.4, 4.159], [3.827, 9.554, 9.851], [0.07, 4.017, 0.037]], "Ti": [[8.282, 2.503, 3.047], [7.823, 4.323, 8.237], [6.194, 4.56, 0.931], [8.776, 10.358, 1.159], [7.943, 2.442, 10.611], [1.311, 6.45, 5.518], [7.521, 6.786, 10.024], [4.463, 6.966, 0.702], [3.719, 8.049, 3.701], [7.731, 9.98, 9.13], [0.365, 1.544, 1.844], [5.573, 0.396, 2.813], [3.257, 1.609, 5.261], [4.058, 4.881, 3.784], [4.589, 2.003, 10.098], [8.38, 7.871, 6.61], [3.491, 2.352, 2.016], [5.716, 6.373, 6.219], [10.621, 9.83, 8.789], [5.349, 2.97, 6.694], [9.969, 6.657, 1.639]]}}, "structure_relaxed_by_dft": {"cubic_cell_side_angstrom": 10.752, "positions_angstrom": {"Bi": [[10.583, 6.035, 8.3], [4.941, 9.65, 6.76], [0.021, 2.281, 7.695], [3.312, 4.97, 8.884], [7.09, 8.564, 3.543]], "Nb": [[0.276, 8.98, 3.136], [7.914, 0.554, 5.678], [9.181, 5.596, 4.519]], "O": [[7.719, 6.484, 5.368], [3.263, 2.831, 0.177], [2.778, 6.146, 4.47], [10.667, 2.702, 3.227], [8.631, 6.077, 2.807], [7.574, 2.616, 8.73], [9.386, 1.237, 6.571], [6.533, 7.925, 6.971], [6.401, 6.55, 0.943], [2.439, 3.649, 3.327], [4.593, 5.304, 10.61], [10.657, 10.458, 1.862], [0.645, 8.164, 9.312], [8.22, 6.411, 8.264], [0.252, 9.958, 4.751], [4.179, 3.508, 5.409], [9.367, 3.642, 10.162], [4.671, 8.68, 0.16], [4.086, 6.653, 2.462], [6.517, 4.543, 6.933], [3.774, 8.814, 8.386], [9.102, 8.691, 2.36], [4.197, 1.421, 3.71], [0.354, 4.777, 4.714], [6.783, 2.038, 5.892], [7.764, 3.808, 1.516], [6.087, 2.83, 0.064], [4.668, 1.079, 1.292], [5.489, 5.538, 4.521], [1.498, 2.42, 5.418], [9.029, 1.568, 1.391], [7.514, 0.558, 10.444], [1.721, 8.191, 5.973], [7.039, 10.585, 7.512], [6.923, 8.523, 9.591], [7.059, 10.131, 1.994], [6.63, 1.915, 2.94], [4.795, 3.99, 2.25], [4.585, 3.093, 8.493], [4.753, 9.295, 2.95], [4.399, 0.281, 9.512], [10.042, 6.751, 6.139], [10.727, 7.131, 3.681], [10.124, 0.803, 9.176], [4.702, 7.908, 5.259], [0.632, 7.916, 1.209], [1.613, 5.608, 7.051], [8.506, 3.9, 4.35], [8.718, 0.961, 4.009], [2.309, 9.607, 10.538], [4.465, 6.057, 7.394], [0.958, 4.504, 9.532], [9.543, 4.153, 7.448], [0.913, 10.358, 7.345], [7.031, 4.983, 9.871], [4.363, 1.328, 6.638], [0.06, 5.042, 1.263], [6.335, 10.443, 4.574], [9.177, 9.085, 7.926], [2.122, 8.817, 3.171], [2.668, 6.94, 10.583], [0.695, 2.54, 0.444], [9.286, 9.555, 10.415], [2.062, 1.249, 2.301], [2.751, 10.546, 5.447], [8.395, 9.183, 5.371], [9.124, 6.77, 0.063]], "Si": [[1.576, 8.134, 10.643], [1.408, 9.774, 5.916], [1.049, 3.399, 4.176], [3.818, 9.545, 9.822], [0.08, 3.968, 0.026]], "Ti": [[8.271, 2.499, 3.035], [7.807, 4.336, 8.219], [6.213, 4.583, 0.936], [8.764, 10.341, 1.194], [7.929, 2.426, 10.585], [1.313, 6.457, 5.509], [7.513, 6.812, 10.029], [4.444, 6.954, 0.686], [3.715, 8.036, 3.688], [7.754, 10.019, 9.113], [0.364, 1.524, 1.866], [5.564, 0.373, 2.813], [3.268, 1.632, 5.246], [4.06, 4.87, 3.778], [4.6, 2.004, 10.085], [8.36, 7.849, 6.632], [3.5, 2.354, 1.994], [5.688, 6.38, 6.208], [10.598, 9.84, 8.792], [5.386, 2.954, 6.676], [9.985, 6.623, 1.635]]}}, "run_times": ["melt and quench on the learned potential PET-MAD-S 1.6 (with VASP's single points, to correct its pressure), 6 runs (98 to 101 atoms): 4,680 to 7,587 s each on 4 vCPUs (AMD EPYC, Intel Xeon).", "r²SCAN+rVV10 relaxation in VASP, 6 runs (98 to 101 atoms): 660 to 5,845 s each on 16 vCPUs (AMD EPYC, Intel Xeon).", "r²SCAN response to a field in VASP, 4 runs (98 to 101 atoms): 1,046 to 4,255 s each on 16 vCPUs (AMD EPYC, Intel Xeon).", "r²SCAN response to a field in VASP (again, by damped steps, as the Born charges had missed their sum rule), 4 runs (98 to 101 atoms): 3,923 to 7,010 s each on 16 vCPUs (AMD EPYC).", "r²SCAN+rVV10 force constants in VASP, 4 runs (98 to 101 atoms): 786 to 2,524 s each on 16 vCPUs (AMD EPYC).", "r²SCAN+rVV10 elastic constants in VASP, 6 runs (98 to 101 atoms): 1,055 to 3,427 s each on 16 vCPUs (AMD EPYC, Intel Xeon).", "HSE06 levels in VASP, 4 runs (98 to 101 atoms): 260 to 464 s each on 16 vCPUs (AMD EPYC, Intel Xeon).", "r²SCAN optical spectrum in VASP, 4 runs (98 to 101 atoms): 492 to 916 s each on 16 vCPUs (AMD EPYC, Intel Xeon)."]}